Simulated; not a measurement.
{"formula": "K4CuV5O15Cl", "space_group": "P4", "property": "surface energy and band edges", "of": {"face": "(1 1 0)", "terminations": ["half a plane of O, with CuVOCl at 0.64 Å beneath it as cut", "half a plane of O, with K at 0.36 Å beneath it as cut"]}, "method": {"name": "r²SCAN on a slab", "program": "dft"}, "notes": ["The cut leaves half of one plane on each side, and a face that ends in a whole plane can have very different values.", "The slab's two sides differ, so its energy and stress are their means, and any pair of numbers is in the order of the terminations.", "The slab is bare and stoichiometric. A learned potential (PET-OMat) chose its cut and starting positions, from which r²SCAN relaxed it, with its middle held.", "The remaining notes are on the crystal's structure and ground state.", "r²SCAN can choose the wrong magnetic order, or give one to a crystal that really has none."], "caution": "Some of these results are doubtful; see the notes after them.", "structure": {"cell": {"a": 8.841, "c": 5.466}, "sites": [["K", "4d", 0.1533, 0.3149, 0], ["Cu", "1a", 0, 0, 0.4069], ["V", "1b", 0.5, 0.5, 0.4377], ["V", "4d", 0.138, 0.6303, 0.4703], ["O", "1b", 0.5, 0.5, 0.7268], ["O", "2c", 0, 0.5, 0.3507], ["O", "4d", 0.0929, 0.8028, 0.3686], ["O", "4d", 0.1396, 0.622, 0.7687], ["O", "4d", 0.3143, 0.5836, 0.3455], ["Cl", "1a", 0, 0, 0.8707]], "relaxed_in": "r²SCAN", "starting_structure": "a measured one from the Crystallography Open Database", "slab": {"atoms": 52, "thickness_A": 12.5, "surface_cell": {"a": 5.47, "b": 12.5, "gamma": 90.0}}}, "values": {"mean_surface_energy_J_per_m2": null, "ionisation_energy_eV": null, "electron_affinity_eV": null}, "ground_state": {"method": "r²SCAN", "program": "dft", "energy_above_hull_meV_per_atom": 0, "magnetic_order": "ferromagnetic", "kind_of_order_is_decided_in_this_method": false}, "notes_on_the_results": {"notes": ["Those differ slightly, which adds to the error of any difference between the runs, and can by itself fail a check.", "The slab, or the cell that it's set against, may not have kept the crystal's state of spins and orbitals, since the slab has under a quarter of that cell's gap. More than 3.5 Å below the face, neighbouring atoms move 0.5 Å against each other as the slab relaxes, so it may no longer be a piece of this crystal. So its figures are unreliable, and none is given as a value.", "The cut breaks 8.8 K–O (2.82 to 3.35 Å), 2.9 Cu–O (1.94 Å), 2.9 K–Cl (3.18 Å) and 2.9 V–O (1.75 to 1.87 Å) bonds per nm², for the two new faces together.", "The remaining notes are on the crystal's structure and ground state.", "The magnetic order is undecided, since the lowest states are too close to rank with confidence.", "The gap depends on the order: in r²SCAN and on the same k-points, another state, with opposed spins and no net moment, has a gap that is 0.20 eV wider.", "Without a U, the gap in r²SCAN of a compound with moments on an open d shell can be several times too narrow."], "on_the_method": {"known_error": "None applies, since it gives no value."}}, "run_times": {"this_property": ["The learned potential PET-OMat, first guess at the structure, which DFT may not use (26 atoms): 10 s on 4 vCPUs (Intel Xeon).", "The learned potential PET-OMat, screening and relaxations of candidate slabs, 5 runs: from 72 s (at most 96 atoms, 1 face) to 6.3 min (at most 96 atoms, 7 faces) on 16 vCPUs, summing to 16 min.", "r²SCAN single point, 17 runs (spin-polarised): from 16 s (26 atoms, 96 k-points) to 22 min (156 atoms, 8 k-points, cell with vacuum) on 16 vCPUs, summing to 2.0 h.", "r²SCAN single point (156 atoms, 28 k-points, spin-polarised, cell with vacuum): 27 min on 32 vCPUs (AMD EPYC).", "r²SCAN relaxation in a fixed cell, 4 runs (spin-polarised, cell with vacuum): from 3.2 min (52 atoms, 10 k-points, 9 steps) to 30 min (78 atoms, 35 k-points, 9 steps) on 16 vCPUs (Intel Xeon), summing to 45 min.", "r²SCAN single point, 2 runs (78 atoms, spin-polarised, cell with vacuum): 64 min (16 k-points) and 70 min (49 k-points) on 32 vCPUs (Intel Xeon).", "r²SCAN single point (78 atoms, 49 k-points, spin-polarised, cell with vacuum): 27 min on 16 vCPUs (AMD EPYC).", "r²SCAN single point, with its SCF unconverged (78 atoms, 16 k-points, spin-polarised, cell with vacuum): 28 min on 16 vCPUs (Intel Xeon).", "r²SCAN single point with band energies (26 atoms, 54 k-points, bands at 1 k-point, spin-polarised): 24 s on 16 vCPUs (Intel Xeon).", "r²SCAN single point with band energies (26 atoms, 16 k-points, bands at 1 k-point, spin-polarised): 29 s on 4 vCPUs (Intel Xeon).", "HSE06 single point (26 atoms, 16 k-points, spin-polarised): 48 s on 16 vCPUs (AMD EPYC).", "Together these used 149 vCPU-hours.", "These runs were for 5 cuts of its faces together."]}}